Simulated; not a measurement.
{"formula": "Sc6RuGa2", "space_group": "P-62m", "property": "Bader charges", "method": {"name": "r²SCAN, with Bader's analysis of the density", "program": "our DFT code", "known_error": "In our tests on over 100 crystals, our DFT code's and VASP's mean charges of an element differed by 0.01 e in the median, and by about 0.3 e at most, in perchlorates, where our DFT code's match a calculation with all the electrons."}, "notes": ["A Bader charge is not an oxidation state: in a salt it's usually smaller, and in an alloy it also counts how the atoms share the space.", "Our own script averages the atoms' charges, and gives any maximum of the density on a bond between two like atoms of a non-metal or metalloid to those atoms.", "Electrons between the atoms, as in an electride, count as an atom's unless the density has a maximum there."], "caution": "The crystal's structure or ground state is in some doubt; see the notes after the results.", "values": {"mean_charges_e": {"Sc": 1.35, "Ru": -3.48, "Ga": -2.3}, "mean_basin_volumes_Å3": {"Sc": 13.4, "Ru": 38.0, "Ga": 34.1}}, "structure": {"cell": {"a": 7.621, "c": 3.712}, "sites": [["Sc", "3f", 0.4006, 0, 0], ["Sc", "3g", 0.7498, 0, 0.5], ["Ru", "1a", 0, 0, 0], ["Ga", "2d", "1/3", "2/3", 0.5]], "relaxed_in": "r²SCAN", "starting_structure": "a calculated one from the Alexandria database"}, "ground_state": {"method": "r²SCAN", "program": "our DFT code", "energy_above_hull_meV_per_atom": 35, "magnetic_order": "ferromagnetic", "kind_of_order_is_decided_in_this_method": false}, "notes_on_the_results": {"notes": ["The remaining notes are on the crystal's structure and ground state.", "The magnetic order is undecided, since the lowest states are too close to rank with confidence. DFT often gives a metal weak moments that the real one lacks, so this one's may not be real."]}, "run_times": {"this_property": ["Our DFT code, r²SCAN single point with Bader charges (9 atoms, 637 k-points, spin-polarised): 2.3 min on 4 vCPUs (AMD EPYC)."]}}